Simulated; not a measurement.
{"formula": "V8Ga2C3N3", "space_group": "P-3m1", "property": "relaxed structure and formation energy", "method": {"name": "r²SCAN", "program": "dft", "known_error": "On magnetic metals in our tests, it missed measured formation enthalpies by 0.08 eV per atom and volumes by 2% on average. Its competing phases and elements may have used any of our builds. Put on one zero, their energies agreed within 0.13 meV per atom in nine of ten, but about one magnetic run in fifty ended in another state."}, "notes": ["A learned potential took the relaxation's first steps, and DFT finished it. No distortion of lower symmetry was looked for, except any that an order of spins or orbitals brings, so the crystal may be unstable against one.", "The hull is built from a list of measured and predicted phases of these elements, in the same method. Most of those were relaxed by a learned potential and then loosely by DFT, which in a few left the potential's cell as it was.", "In our tests the cohesive energies of 22 transition metals missed by 0.4 eV per atom on average, and a compound carries its elements' errors in proportion.", "The states at the Fermi level are averaged over about 0.1 eV.", "A label such as V1 counts that element's sites, in the structure's order.", "The formation energy is relative to bcc V, α-Ga, graphite and N₂ molecules.", "Our list of phases has no other structure of this formula, so none was compared.", "r²SCAN can give a metal moments that are too large, or that the real one lacks, and can choose the wrong order."], "structure": {"cell": {"a": 2.91, "c": 22.612}, "sites": [["V", "2c", 0, 0, 0.1549], ["V", "2c", 0, 0, 0.3423], ["V", "2d", "1/3", "2/3", 0.0545], ["V", "2d", "1/3", "2/3", 0.4461], ["Ga", "2d", "1/3", "2/3", 0.2487], ["C", "1a", 0, 0, 0], ["C", "2d", "1/3", "2/3", 0.8918], ["N", "1b", 0, 0, 0.5], ["N", "2d", "1/3", "2/3", 0.6087]], "relaxed_in": "r²SCAN", "before_relaxation": {"source": "a calculated one from the Open Quantum Materials Database", "space_group": "P-3m1", "cell": {"a": 2.929, "c": 22.28}, "sites": [["V", "2c", 0, 0, 0.1566], ["V", "2c", 0, 0, 0.3486], ["V", "2d", "1/3", "2/3", 0.0551], ["V", "2d", "1/3", "2/3", 0.4441], ["Ga", "2d", "1/3", "2/3", 0.252], ["C", "1a", 0, 0, 0], ["C", "2d", "1/3", "2/3", 0.8908], ["N", "1b", 0, 0, 0.5], ["N", "2d", "1/3", "2/3", 0.6072]]}}, "values": {"formation_energy_eV_per_atom": -0.821, "energy_above_hull_meV_per_atom": 59, "cohesive_energy_eV_per_atom": 5.84, "band_gap_eV": 0.0, "states_at_fermi_level_per_eV_per_atom": 0.47, "unenhanced_sommerfeld_coefficient_mJ_per_K2_per_mol_of_atoms": 1.12, "density_g_per_cm3": 6.26, "volume_Å3_per_atom": 10.37, "magnetic_order": "antiferromagnetic", "kind_of_order_is_decided_in_this_method": true, "net_moment_μB_per_formula_unit": 0.0, "dimensions_of_bonding": 3, "is_polar": false, "nearest_neighbours_Å": {"V–C": 1.98, "V–N": 2.01, "V–Ga": 2.7}, "neighbours": {"V1": "3 C at 1.98 Å, 3 Ga at 2.71 Å and 9 V (3 at 2.82 and 6 at 2.91 Å)", "V2": "3 N at 2.01 Å, 3 Ga at 2.70 Å and 9 V (3 at 2.89 and 6 at 2.91 Å)", "V3": "6 C (3 at 2.07 and 3 at 2.08 Å) and 12 V (3 at 2.82, 6 at 2.91 and 3 at 2.98 Å) [VC₆ octahedron]", "V4": "6 N (3 at 2.08 and 3 at 2.09 Å) and 12 V (3 at 2.89, 6 at 2.91 and 3 at 2.96 Å) [VN₆ octahedron]", "Ga": "6 V (3 at 2.70 and 3 at 2.71 Å) and 6 Ga at 2.91 Å [anticuboctahedron]", "C1": "6 V at 2.08 Å", "C2": "6 V (3 at 1.98 and 3 at 2.07 Å)", "N1 and N2": "6 V at 2.01 to 2.09 Å"}, "lowest_mixture_of_other_formulas": [{"formula": "VN", "space_group": "P-6m2", "share_of_atoms": 0.375, "formation_energy_eV_per_atom": -1.355, "structure_is_from": "the Materials Project"}, {"formula": "V3GaC2", "space_group": "P6_3/mmc", "share_of_atoms": 0.375, "formation_energy_eV_per_atom": -0.602, "structure_is_from": "OQMD"}, {"formula": "V2GaC", "space_group": "P6_3/mmc", "share_of_atoms": 0.25, "formation_energy_eV_per_atom": -0.586, "structure_is_from": "the Materials Project"}], "energy_above_that_mixture_meV_per_atom": 59}, "notes_on_the_results": {"notes": ["Through its 0 to 6 C and 0 to 6 N, each V shares edges with 3 to 12 V, and corners with 6 to 9 V (V–C/N–V 93 to 180°). That count leaves out Ga.", "In its magnetic order, a distortion strains the crystal by up to 0.5% and shifts atoms by up to 0.09 Å, which is averaged out in the structure that is given. Before that averaging, V2 has 3 N (2 at 1.99 and 1 at 2.06 Å); V4 has 6 N (4 at 2.07, 1 at 2.08 and 1 at 2.13 Å)."]}, "run_times": {"relaxation_and_ground_state": ["The learned potential PET-OMat, first guess at the structure, which DFT may not use (16 atoms): 8 s on 4 vCPUs (AMD EPYC).", "r²SCAN single point (16 atoms, 64 k-points, spin-polarised): 3.2 min on 4 vCPUs (AMD EPYC).", "r²SCAN relaxation, 4 runs (spin-polarised): from 22 s (16 atoms, 338 k-points, 7 steps) to 95 s (32 atoms, 120 k-points, 9 steps) on 16 vCPUs (AMD EPYC), summing to 3.1 min.", "r²SCAN single point (16 atoms, 338 k-points, light settings): 13 s on 4 vCPUs (AMD EPYC).", "r²SCAN single point, 20 runs (spin-polarised): from 6 s (16 atoms, 338 k-points, light settings) to 1.9 min (32 atoms, 576 k-points) on 16 vCPUs, summing to 9.3 min.", "r²SCAN single point with band energies (32 atoms, 576 k-points, bands at 226 k-points, spin-polarised): 2.2 min on 16 vCPUs (AMD EPYC).", "Together these used 4.2 vCPU-hours."]}}